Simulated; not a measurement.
{"formula": "ZnIn2Te3Se", "space_group": "P1", "property": "point defect", "of": {"defect": "Tb on In's site", "site": ["In", "1a", 0.4818, 0.5195, 0.9975]}, "method": {"name": "HSE06 supercell at one k-point, with the atoms held where r²SCAN+rVV10 left them after a search in PBEsol, and corrected for its size, with the 4f electrons of Tb held in the core, as many as Tb³⁺ has", "program": "VASP 6.6.1, with our DFT code for the band gap and the permittivities, and pydefect 0.10.1 for the correction", "known_error": "This sort of defect wasn't checked systematically, but donors' levels deeper than 0.1 eV were 0.3 eV from measured ones on average, and anion vacancies' 0.5 eV; any level at which the 4f shell of Tb gains or loses an electron is missing, and so is any charge that needs one."}, "notes": ["Charges from +2 to −2 were calculated, in a supercell of 49 atoms whose images lie 11.3 Å apart. There, at one mean-value k-point, away from Γ, VASP relaxed 18 defect structures with PBEsol, and then, with r²SCAN+rVV10, the best at each charge that the defect held. A relaxation stops, often at its first step in the second functional, once it is predicted to gain under 4 meV more in the first or 8 meV in the second, and that gain is counted. One that runs out of steps may have up to 50 meV left. The size correction (after Kumagai and Oba) uses a static permittivity of 11.1 to 11.8 by axis. Of two sites it is on the one that is lowest at a charge of 0, by 0.02 eV in PBEsol. Its other charges were started only there, and on another site its levels may differ.", "The 4f electrons of Tb are held in the core, so any band edge, level or trapping that they would bring is left out.", "An electron that might trap itself beside it wasn't sought. Only the nearest neighbours are listed, so longer bonds may be left out.", "The remaining notes are on the crystal's structure and ground state.", "The gap in r²SCAN+rVV10 is typically 20 to 30% too narrow, by our tests.", "With spin–orbit coupling a gap in r²SCAN+rVV10 is usually too narrow, so it needn't be nearer the real one than the gap without."], "values": {"host_band_gap_eV": 1.64, "stable_charges": [0], "transition_levels": []}, "structure": {"cell": {"a": 6.047, "b": 6.06, "c": 7.409, "alpha": 65.96, "beta": 65.98, "gamma": 89.43}, "sites": [["Zn", "1a", 0, 0, 0], ["In", "1a", 0.2355, 0.7572, 0.4841], ["In", "1a", 0.4818, 0.5195, 0.9975], ["Te", "1a", 0.393, 0.3567, 0.7263], ["Te", "1a", 0.6425, 0.1416, 0.2621], ["Te", "1a", 0.8585, 0.9348, 0.7283], ["Se", "1a", 0.0877, 0.6283, 0.247]], "relaxed_in": "r²SCAN+rVV10", "starting_structure": "a calculated one from the Open Quantum Materials Database"}, "ground_state": {"method": "r²SCAN+rVV10", "program": "our DFT code", "energy_above_hull_meV_per_atom": 9, "magnetic_order": "none"}, "notes_on_the_results": {"notes": ["VASP then ran HSE06 on one of the defect's structures and on the perfect cell, with the atoms held. Those are the states that were stable in r²SCAN or might become so, and the hybrid hasn't tested any other charge. The valence-band top is the perfect cell's highest level, moved by r²SCAN's step from its k-point to the true top, and the gap of 1.6 eV is HSE06's by our DFT code. These values leave out spin–orbit coupling, which narrows the ground state's gap by 0.21 eV.", "The defect is neutral at every Fermi level, with no level found in the gap. No positive state was found to be stable in the gap. No negative state was found to be stable in the gap.", "Counting from the valence-band top, the study from r²SCAN+rVV10's energies, in the same gap, has no level in the gap.", "At a charge of 0, it has 1 Se at 2.73 Å and 3 Te at 2.96 Å, where In had 1 Se at 2.63 Å and 3 Te at 2.80 Å."]}, "run_times": {"this_property": ["Our DFT code, r²SCAN single point, 2 runs (7 atoms): 15 s (48 k-points) and 35 s (180 k-points) on 4 vCPUs (AMD EPYC).", "Our DFT code, r²SCAN single point with band energies (7 atoms, 48 k-points, bands at 196 k-points): 14 s on 16 vCPUs (AMD EPYC).", "Our DFT code, r²SCAN single point with band energies (7 atoms, 48 k-points, bands at 22 k-points): 16 s on 4 vCPUs (AMD EPYC).", "Our DFT code, HSE06 single point with band energies (7 atoms, 100 k-points, bands at 3 k-points): 2.4 min on 32 vCPUs (Intel Xeon).", "Our DFT code, r²SCAN single point with band energies (7 atoms, 100 k-points, bands at 4 k-points): 20 s on 4 vCPUs (Intel Xeon).", "Our DFT code, r²SCAN DFPT Γ-point phonons, permittivity and Born charges with their ground state (7 atoms, 120 k-points, 448-point k-mesh for the density and further k-points of its own for the field's response): 4.7 min on 16 vCPUs (Intel Xeon).", "pydefect, finite-size charge corrections, 16 runs: 2 s each on 4 vCPUs (Intel Xeon), summing to 32 s.", "Its runs, timed or not, include those on the perfect crystal, and the semilocal search for the defect's structures."]}}